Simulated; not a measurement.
{"formula": "PaUO5", "space_group": "C2/c", "property": "refractive index and optical absorption", "method": {"name": "r²SCAN by independent particles, moved to HSE06's gap, without excitons, local fields, phonons or spin–orbit coupling", "program": "dft", "known_error": "We have no test on magnets, and in our tests on 54 other crystals with direct gaps over 1.2 eV, it missed the refractive index measured below the gap by 3% on average."}, "notes": ["Spin–orbit coupling, which is left out, splits a partly filled f shell, and may change the gap and this spectrum markedly.", "The onsets share the error of HSE06's gap. We have no test on such magnets, and in our tests on four magnetic dioxides of actinides HSE06 missed the measured gap by 0.3 eV on average.", "The remaining notes are on the crystal's structure and ground state.", "Few compounds of Pa have been made, so a missing competing phase is likelier than usual.", "A partly filled 5f shell has several states in r²SCAN, and a calculation can end in one that is up to 0.1 eV per atom above the lowest, with another gap and another ranking of the magnetic orders.", "The ground state's moments on uranium are the spins alone, without the orbital moments that spin–orbit coupling brings. The real moments on uranium, and their order, may be quite different, or they may vanish.", "r²SCAN puts the filled 5f levels of uranium too high and the empty ones too low, so the real gap may be much wider than r²SCAN's, as it was by 1.5 to 2 eV in our tests of three dioxides.", "With spin–orbit coupling a gap in r²SCAN is usually too narrow, so it needn't be nearer the real one than the gap without.", "r²SCAN can choose the wrong magnetic order, or give one to a crystal that really has none."], "structure": {"cell": {"a": 9.25, "b": 6.777, "c": 7.999, "beta": 115.33}, "sites": [["Pa", "4e", 0, 0.465, 0.25], ["U", "4a", 0, 0, 0], ["O", "4e", 0, 0.1133, 0.25], ["O", "8f", 0.0085, 0.3054, 0.9615], ["O", "8f", 0.2399, 0.4738, 0.3653]], "relaxed_in": "r²SCAN", "starting_structure": "a calculated one from the Alexandria database"}, "values": {"refractive_index_at_long_wavelengths": 2.0, "electronic_permittivity": 4.01, "refractive_index_at_589_nm": 2.04, "refractive_index_at_589_nm_by_polarisation": {"along c": 1.98, "along b": 2.05, "perpendicular to the bc plane": 2.1}, "birefringence_at_long_wavelengths": 0.119, "birefringence_at_589_nm": 0.124, "abbe_number": 37, "onset_of_direct_absorption_at_1_per_μm_eV": 3.98, "onset_above_band_gap_eV": 0.43, "onset_of_direct_absorption_at_10_per_μm_eV": 6.06, "direct_absorption_at_589_nm_per_μm": 0, "efficiency_of_an_ideal_solar_cell_0.5_μm_thick_by_direct_absorption_percent": 0.1}, "ground_state": {"method": "r²SCAN", "program": "dft", "energy_above_hull_meV_per_atom": 11, "magnetic_order": "antiferromagnetic"}, "notes_on_the_results": {"notes": ["Every transition is moved up by 2.18 eV, which makes the least direct gap 3.55 eV, as in HSE06. That is also its band gap.", "The transition across r²SCAN's least direct gap is forbidden or nearly so: its Kane energy 2|p|²/m is under 0.01 eV. The first transition at that point whose mean Kane energy is 1 eV or more lies 2.81 eV higher.", "Direct absorption that is under 1 per μm, but can still matter in a thick piece, begins at the least direct gap of 3.55 eV.", "Some polarisation reaches 1 per μm at 3.95 eV, and at 4.07 eV all of them do, a spread of 0.12 eV. The first polarisation lies at 17° from c and the last nearly perpendicular to the bc plane, 84° apart.", "Up to 11 eV, the mean ε₂, smoothed by 0.1 eV, has peaks of 0.22 at 4.1 eV, 5.3 at 6.6 eV and 5.1 at 9.2 eV.", "The shift exceeds the gap that it corrects, so the strength of the absorption near the edge is uncertain. Where that absorption is strong, the index is uncertain too, even at long wavelengths. In a magnet one shift for all transitions is crude, and those within an ion's own shell, which colour many such crystals, are missing. With Pa and uranium, spin–orbit coupling could lower the edge by anything from almost nothing to about 1.2 eV, and no value from this spectrum is corrected for that. If p, d or f levels of Pa and uranium form a band edge, spin–orbit coupling mixes them, which can brighten a weak or forbidden transition, though not one that parity forbids, and can shrink the spread between polarisations. r²SCAN misplaces the f levels of Pa and uranium, so the transitions from or to them are unreliable."]}, "run_times": {"this_property": ["HSE06 single point with band energies, 2 runs (28 atoms, 18 k-points, bands at 10 k-points, spin-polarised): 23 to 32 min each on 16 vCPUs (Intel Xeon).", "PBEsol+U single point, 2 runs (28 atoms, 8 k-points, spin-polarised): 63 s to 1.7 min each on 4 vCPUs (Intel Xeon).", "PBEsol+U search for the lowest filling of the orbitals (28 atoms, 8 k-points, spin-polarised, light settings): 6.8 min on 4 vCPUs (Intel Xeon).", "r²SCAN single point with independent-particle optics, 2 runs (28 atoms, 96 k-points, spin-polarised): 3.0 min (1 k-point for the optics, 133 empty bands) and 70 min (189 empty bands, k·p interpolation between the k-points) on 16 vCPUs (Intel Xeon).", "Together these used 35 vCPU-hours."]}}